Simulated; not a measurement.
{"formula": "V12Ge3As", "space_group": "Pmmm", "property": "optical response and colour of a metal", "method": {"name": "r²SCAN", "program": "dft", "known_error": "In our tests on 21 metals, its reflectance near 633 nm missed the measured one by 4 percentage points in the median, but by 19 to 28 in copper, TiN and AuAl₂, and in an earlier test by 38 in VN."}, "notes": ["The spectrum is that of independent particles, without local fields or spin–orbit coupling. The free electrons' damping isn't calculated, but taken as 0.1 eV. The transitions between bands are smeared by 0.1 eV, and their lifetimes, which would smooth peaks and dips, are left out.", "A reflectance is a flat surface's at normal incidence, and the colour is that of its mirror reflection in daylight. They and ε are means over polarisations. The film is free-standing and has that mean ε, and the sunlight is AM1.5G. The sphere is far smaller than the wavelength, and a value for a range is a mean over photon energy.", "The lowest plasmon is taken as the first energy at which ε₁ rises through zero with an ε₂ under 2, or under 5 if that zero is sharp. The strongest peak of energy loss can lie far higher. Over 8 eV ε₁ often grazes zero, so the plasmon can be many eV wide, and another zero could have counted. Its energy hasn't been tested against measurement."], "values": {"unscreened_plasma_energy_of_free_electrons_eV": 3.08, "polarisation_of_plasmon_and_onset": "none, as they are those of the mean ε", "lowest_plasmon_eV": 20.82, "interband_onset_eV": null, "reflectance_percent": {"450 nm": 59, "550 nm": 60, "633 nm": 61, "650 nm": 60}, "permittivity_at_633_nm": {"ε1": 2.4, "ε2": 33}, "interband_ε2": {"0.5 eV": 64, "0.75 eV": 42, "1 eV": 39, "1.25 eV": 47, "1.5 eV": 39, "2 eV": 33, "3 eV": 21, "5 eV": 8.0}, "colour_CIELAB": {"L*": 82, "a*": 1, "b*": 1, "C*": 1}, "sunlight_absorbed_by_an_opaque_piece_percent": 38, "daylight_through_a_10_nm_film_percent": 14, "width_of_hyperbolic_range_eV": 0.0, "absorption_of_a_small_sphere_in_water_um2_per_um3": {"400 to 700 nm": 10, "700 to 1350 nm": 3.3}, "mean_interband_ε2_from_800_to_2500_nm": 45}, "structure": {"cell": {"a": 4.729, "b": 4.73, "c": 9.455}, "sites": [["V", "2m", 0, 0.2504, 0], ["V", "2n", 0, 0.2512, 0.5], ["V", "2s", 0.5, 0, 0.1246], ["V", "2s", 0.5, 0, 0.3755], ["V", "4x", 0.2502, 0.5, 0.2511], ["Ge", "1f", 0.5, 0.5, 0], ["Ge", "2q", 0, 0, 0.2501], ["As", "1h", 0.5, 0.5, 0.5]], "relaxed_in": "r²SCAN", "starting_structure": "a calculated one from the Alexandria database"}, "ground_state": {"method": "r²SCAN", "program": "dft", "energy_above_hull_meV_per_atom": 1, "magnetic_order": "none"}, "notes_on_the_results": {"notes": ["The free electrons' plasma energy is 3.08 eV (3.0 along a, 3.1 along b and 3.1 along c). The mean ε₁ first rises through zero at 0.77 eV, but with an ε₂ of 43 that is too damped to count as a plasmon. The lowest zero that is sharp, or has little loss, is the plasmon at 20.82 eV.", "Up to 8 eV, the mean ε₂ of the transitions between bands has a local peak of 48 at 1.3 eV. It is already over 1 at 0.3 eV, the lowest energy that is looked at, so no onset is given. A clear window, in which it stays under 1 just above the plasmon, is looked for only where the plasmon lies under 5 eV.", "The absorption of a small sphere of it in water has no strong, clear peak between 0.5 and 5 eV, but rises to 60 μm² per μm³ by 5 eV. The sphere's plasmon needs ε₁ near −3.5 and a small ε₂."]}, "run_times": {"this_property": ["r²SCAN single point with independent-particle optics (16 atoms, 294 k-points, 147-point k-mesh for the optics, 235 bands, k·p interpolation between the k-points): 3.5 min on 4 vCPUs (AMD EPYC)."]}}